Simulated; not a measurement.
{"formula": "KNaTeO3·3H2O", "space_group": "P31c", "property": "surface energy and band edges", "of": {"face": "(1 0 -1 0)", "termination": "half a plane of Te2O2, with H at 0.14 Å beneath it as cut"}, "method": {"name": "r²SCAN on a slab, with HSE06 for the band edges that are marked so", "program": "dft", "known_error": "In our tests on ten faces, ionisation energies were on average 0.4 eV off in HSE06 and 0.8 in r²SCAN, and up to 1.1 and 1.7 too low (MgO), and seven faces' affinities 0.3 and 0.4 eV off on average, and up to 0.9 and 1.2; the surface energy is untested."}, "notes": ["The cut leaves half of one plane on each side, and a face that ends in a whole plane can have very different values.", "The cut breaks 6.9 K–O (3.00 to 3.01 Å), 3.5 Na–O (2.37 Å) and 3.5 Te–O (1.87 Å) bonds per nm², for the two new faces together.", "The slab is bare and stoichiometric. A learned potential (PET-OMat) chose its cut and starting positions, from which r²SCAN relaxed it, with its middle held. A reconstruction may have been missed.", "The values leave out spin–orbit coupling.", "The remaining notes are on the crystal's structure and ground state.", "The gap in r²SCAN is typically 20 to 30% too narrow, by our tests."], "caution": "Some of these results are doubtful; see the notes after them.", "values": {"surface_energy_J_per_m2": 0.28, "ionisation_energy_eV": 6.08, "electron_affinity_eV": 1.51, "ionisation_energy_hse06_eV": 6.62, "electron_affinity_hse06_eV": 1.16, "gap_at_face_eV": 4.57, "tensile_surface_stress_averaged_over_directions_N_per_m": 0.0, "outer_atoms_move_out_from_slab_middle_A": {"Te": -0.16, "O": 0.24}}, "structure": {"cell": {"a": 6.518, "c": 8.863}, "sites": [["K", "2b", "1/3", "2/3", 0], ["Na", "2b", "1/3", "2/3", 0.4283], ["H", "6c", 0.0232, 0.4319, 0.707], ["H", "6c", 0.0565, 0.6829, 0.6971], ["Te", "2a", 0, 0, 0.4694], ["O", "6c", 0.0049, 0.5491, 0.2648], ["O", "6c", 0.0937, 0.2888, 0.5657]], "relaxed_in": "r²SCAN", "starting_structure": "a measured one from the Crystallography Open Database", "slab": {"atoms": 90, "thickness_A": 16.9, "surface_cell": {"a": 6.52, "b": 8.86, "gamma": 90.0}}}, "ground_state": {"method": "r²SCAN", "program": "dft", "energy_above_hull_meV_per_atom": 0, "magnetic_order": "none"}, "notes_on_the_results": {"notes": ["Relaxing forms new Te–O bonds of 1.86 Å in place of severed ones.", "It moves O atoms by up to 1.8 Å, so the values are of a face that has rearranged, and may no longer end as it was cut.", "Another cut of this face gives 0.34 J/m²."]}, "run_times": {"this_property": ["The learned potential PET-OMat, first guess at the structure, which DFT may not use (30 atoms): 12 s on 4 vCPUs (Intel Xeon).", "The learned potential PET-OMat, screening and relaxations of candidate slabs, 6 runs: from 3.4 min (at most 128 atoms, 1 face) to 21 min (at most 128 atoms, 11 faces) on 16 vCPUs, summing to 42 min.", "r²SCAN relaxation in a fixed cell, 6 runs (cell with vacuum): from 19 s (60 atoms, 6 k-points, 8 steps) to 3.6 min (180 atoms, 4 k-points, 15 steps) on 16 vCPUs, summing to 6.4 min.", "r²SCAN single point, 11 runs (cell with vacuum): from 13 s (60 atoms, 12 k-points) to 1.9 min (180 atoms, 6 k-points) on 16 vCPUs, summing to 8.3 min.", "r²SCAN single point, 7 runs: from 17 s (30 atoms, 48 k-points) to 49 s (30 atoms, 60 k-points) on 4 vCPUs (Intel Xeon), summing to 4.2 min.", "r²SCAN single point with band energies, 3 runs (cell with vacuum): from 73 s (90 atoms, 12 k-points, bands at 20 k-points) to 96 s (180 atoms, 6 k-points, bands at 14 k-points) on 16 vCPUs, summing to 4.2 min.", "r²SCAN single point with band energies, 2 runs (30 atoms, bands at 1 k-point): 14 s (3×3×3 k-mesh) and 14 s (24 k-points) on 4 vCPUs (Intel Xeon).", "HSE06 single point with band energies (30 atoms, 3×3×3 k-mesh, bands at 2 k-points): 48 s on 16 vCPUs (Intel Xeon).", "HSE06 single point, 3 runs (4 k-points, cell with vacuum): from 24 s (60 atoms) to 4.0 min (120 atoms) on 16 vCPUs, summing to 5.5 min.", "Together these used 18 vCPU-hours.", "These runs were for 6 cuts of its faces together."]}}